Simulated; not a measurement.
{"formula": "SnGeOF2", "space_group": "C2/m", "property": "infrared spectrum", "method": {"name": "r²SCAN+rVV10, from the harmonic vibrations at Γ and the Born charges, with the response to a field in r²SCAN", "program": "dft", "known_error": "In our tests of r²SCAN on 200 measured infrared and Raman lines of 41 crystals, half of the frequencies were within 1.6% and nine in ten within 7%, soft ones worst, but no intensity was compared with a measurement."}, "notes": ["By symmetry, the optical modes are 8Ag + 7Bg, seen in Raman spectra alone; and 5Au + 7Bu, seen in infrared spectra alone.", "Only a few kinds of bond are examined in naming a mode's motion, so it may also stretch others.", "The lines are at their harmonic, transverse frequencies. Stability away from Γ wasn't calculated. Intensities are areas, averaged over directions and for a mole of the formula as it's written. A relative one has the largest as 100, and is null where symmetry forbids the line. Brackets give the direction of the field that is absorbed. Only the main shares of the kinetic energy are given.", "The values leave out spin–orbit coupling.", "The remaining notes are on the crystal's structure and ground state.", "The gap in r²SCAN+rVV10 is typically 20 to 30% too narrow, by our tests."], "structure": {"cell": {"a": 8.972, "b": 7.93, "c": 4.856, "beta": 99.46}, "sites": [["Sn", "4g", 0, 0.2106, 0], ["Ge", "4i", 0.2717, 0, 0.5016], ["O", "4i", 0.1117, 0, 0.2104], ["F", "8j", 0.1771, 0.1693, 0.6989]], "relaxed_in": "r²SCAN+rVV10", "starting_structure": "a calculated one, made by putting other elements into a structure from the Materials Project or the Crystallography Open Database and relaxing it with the learned potential PET-OMat"}, "values": {"infrared_active_lines": 12, "strongest_line_cm-1": 584, "its_intensity_km_per_mol": 968, "total_intensity_km_per_mol": 2841, "highest_polar_longitudinal_frequency_cm-1": 697, "lines": [{"frequency_cm-1": 61, "symmetry": "Bg", "relative_intensity": null, "raman_active": true, "kinetic_energy": "Sn 68%, Ge 26%"}, {"frequency_cm-1": 70, "symmetry": "Ag", "relative_intensity": null, "raman_active": true, "kinetic_energy": "F 74%, O 25%"}, {"frequency_cm-1": 77, "symmetry": "Bg", "relative_intensity": null, "raman_active": true, "kinetic_energy": "Sn 90%"}, {"frequency_cm-1": 102, "symmetry": "Au (∥ b)", "relative_intensity": 0, "raman_active": false, "kinetic_energy": "F 50%, Sn 26%, Ge 21%"}, {"frequency_cm-1": 105, "symmetry": "Bu (⊥ b)", "relative_intensity": 10, "raman_active": false, "kinetic_energy": "F 46%, Sn 26%, Ge 22%"}, {"frequency_cm-1": 126, "symmetry": "Bu (⊥ b)", "relative_intensity": 24, "raman_active": false, "kinetic_energy": "F 52%, Sn 33%"}, {"frequency_cm-1": 129, "symmetry": "Ag", "relative_intensity": null, "raman_active": true, "kinetic_energy": "Ge 72%"}, {"frequency_cm-1": 138, "symmetry": "Bg", "relative_intensity": null, "raman_active": true, "kinetic_energy": "F 67%, Sn 19%"}, {"frequency_cm-1": 146, "symmetry": "Bg", "relative_intensity": null, "raman_active": true, "kinetic_energy": "F 78%"}, {"frequency_cm-1": 146, "symmetry": "Ag", "relative_intensity": null, "raman_active": true, "kinetic_energy": "Ge 59%, Sn 35%"}, {"frequency_cm-1": 150, "symmetry": "Au (∥ b)", "relative_intensity": 8, "raman_active": false, "kinetic_energy": "F 92%"}, {"frequency_cm-1": 172, "symmetry": "Au (∥ b)", "relative_intensity": 0, "raman_active": false, "kinetic_energy": "F 52%, Ge 36%"}, {"frequency_cm-1": 193, "symmetry": "Bg", "relative_intensity": null, "raman_active": true, "kinetic_energy": "F 73%, Ge 20%"}, {"frequency_cm-1": 198, "symmetry": "Bu (⊥ b)", "relative_intensity": 6, "raman_active": false, "kinetic_energy": "Ge 33%, Sn 32%, F 21%"}, {"frequency_cm-1": 227, "symmetry": "Ag", "relative_intensity": null, "raman_active": true, "kinetic_energy": "Sn 50%, Ge 24%, O 16%"}, {"frequency_cm-1": 246, "symmetry": "Bu (⊥ b)", "relative_intensity": 4, "raman_active": false, "kinetic_energy": "F 54%, Ge 34%"}, {"frequency_cm-1": 259, "symmetry": "Ag", "relative_intensity": null, "raman_active": true, "kinetic_energy": "F 90%"}, {"frequency_cm-1": 292, "symmetry": "Bu (⊥ b)", "relative_intensity": 6, "raman_active": false, "kinetic_energy": "O 60%, F 22%, Ge 16%"}, {"frequency_cm-1": 323, "symmetry": "Ag", "relative_intensity": null, "raman_active": true, "kinetic_energy": "O 44%, F 27%, Ge 22%"}, {"frequency_cm-1": 339, "symmetry": "Bg", "relative_intensity": null, "raman_active": true, "kinetic_energy": "F 70%, Ge 27%", "motion": "stretches Ge–F"}, {"frequency_cm-1": 345, "symmetry": "Au (∥ b)", "relative_intensity": 24, "raman_active": false, "kinetic_energy": "F 86%", "motion": "stretches Ge–F"}, {"frequency_cm-1": 371, "symmetry": "Bu (⊥ b)", "relative_intensity": 61, "raman_active": false, "kinetic_energy": "F 68%, Ge 24%", "motion": "stretches Ge–F"}, {"frequency_cm-1": 389, "symmetry": "Ag", "relative_intensity": null, "raman_active": true, "kinetic_energy": "F 80%, Ge 16%", "motion": "stretches Ge–F"}, {"frequency_cm-1": 430, "symmetry": "Bg", "relative_intensity": null, "raman_active": true, "kinetic_energy": "O 95%"}, {"frequency_cm-1": 494, "symmetry": "Au (∥ b)", "relative_intensity": 50, "raman_active": false, "kinetic_energy": "O 87%"}, {"frequency_cm-1": 584, "symmetry": "Bu (⊥ b)", "relative_intensity": 100, "raman_active": false, "kinetic_energy": "O 83%", "motion": "stretches Ge–O"}, {"frequency_cm-1": 673, "symmetry": "Ag", "relative_intensity": null, "raman_active": true, "kinetic_energy": "O 91%", "motion": "stretches Ge–O"}]}, "ground_state": {"method": "r²SCAN+rVV10", "program": "dft", "energy_above_hull_meV_per_atom": 85, "magnetic_order": "none"}, "notes_on_the_results": {"notes": ["The Born charges, as means over directions and each element's atoms, are 2.88 for Sn, 2.59 for Ge, −2.30 for O and −1.58 for F. A line's dipole needn't follow from the mean Born charges, since their principal values run from −3.91 to −0.65 for O and from −2.92 to −0.75 for F."]}, "run_times": {"this_property": ["r²SCAN+rVV10 finite-difference Γ-point phonons with their ground state (10 atoms, 60 k-points): 52 s on 16 vCPUs (Intel Xeon).", "r²SCAN DFPT permittivity and Born charges with their ground state (10 atoms, 60 k-points, further k-points of its own for the field's response): 13 s on 16 vCPUs (AMD EPYC).", "Together these used 17 vCPU-minutes."]}}